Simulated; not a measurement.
{"material": "amorphous SiO₂/largely crystalline HfO₂ with an oxide layer of 75% Ba and 25% La", "family": "dipole layers between amorphous silica and largely crystalline hafnia", "design": {"dopant": "Ba", "codopant": "La", "share": 25}, "added_cations_1e14_per_cm2": {"Ba": 5.44, "La": 1.81}, "method": "Learned potentials made this structure. NEP89 quenched the two films, and PET-MAD relaxed them, and then, with every mass set to 25 u, melted the middle of the stack at 5000 K, held it at 3200 K for 4.5 ps, cooled it to 1400 K in 9 ps and then to 100 K, and relaxed it. r²SCAN at 500 eV (PAW, Γ point, dipole correction) then relaxed it for up to 12 steps, towards 0.12 eV/Å. Atoms tagged 0 stayed where the potentials put them, and those tagged 2 moved as one body. The undoped stacks' and crystalline oxides' values were calculated beforehand in the DFT code, with the same PAW files. A threshold shift is the vacuum step of a blank, which is the same stack with a layer of HfO₂, less this stack's.", "check_against_measurements": "This method missed its check: for six elements, differences between mean shifts were 0.32 V off, where 0.25 was allowed and predicting no change gives 0.44. That supports a large change's direction, and not its size. The other quantities are unchecked. No measured shift was compared for Ba.", "limits": "There is no silicon channel, gate metal or fixed charge, and the layer was put at the interface by hand. The potentials have no explicit long-range electrostatics. PET-MAD's energies favour large dipoles more than r²SCAN's do, so it probably exaggerates differences between layers. The slab's free faces can set its gap. The melt's height is fixed by an assumed volume for each oxide, which the added thickness mostly repeats.", "note": "This is one small glass. Its step scatters from glass to glass by 0.6 to 1.2 V, depending on the layer, so only the mean of many is a prediction. A state's shares are as the DFT code divides it among the atoms, and another division would give other shares.", "zero_of_the_shifts": "The blank only adds HfO₂ to HfO₂, which should shift nothing, yet its vacuum step lies 0.26 ± 0.05 V from that of the stack with no layer, for an unknown cause. So the zero of these shifts is unsure by about that much, and those from the blank were mostly more negative than the measured ones.", "threshold_shift_of_all_cells_V": {"mean": -1.266, "standard_error": 0.076, "cells": 128, "mean_from_the_stack_with_no_layer": -1.001}, "r2SCAN": {"vacuum_step_hafnia_less_silica_eV": -0.468, "slab_gap_eV": 3.944, "highest_filled_state_shares": {"Si": 0.0, "O": 0.94, "Hf": 0.02, "Ba": 0.01, "La": 0.02}, "lowest_empty_state_shares": {"Si": 0.07, "O": 0.56, "Hf": 0.1, "Ba": 0.23, "La": 0.03}, "threshold_shift_V": -1.148, "largest_force_left_eV_per_angstrom": 0.124, "dopants": {"Ba": {"effective_coordination_number": 5.48, "oxygen_bond_angstrom": 2.711, "share_of_its_oxygens_on_Si": 0.5, "share_of_its_oxygens_on_Hf": 0.53}, "La": {"effective_coordination_number": 5.44, "oxygen_bond_angstrom": 2.46, "share_of_its_oxygens_on_Si": 0.27, "share_of_its_oxygens_on_Hf": 0.73}}, "Si_O_Si_bridges": 44, "oxygens_on_one_Si": 8, "O_O_bonds": 0}, "structure_from_the_learned_potentials": {"cell_angstrom": [10.5, 10.5, 30.0], "elements": "Si O Si O O O O O O Si O O O O Si Si O Si O Si O O O O Si O Si Si O O Si O O Si Si Si O O O Si O Si O O O Si Si Si Si O O O O O O O O O O O Si Si O O Si O O Si O O O O Hf O O O O O O O O O O O Hf Hf Hf O Hf O O O O O Hf Hf O O Hf O Hf O O O Hf O O O O Hf Hf O O Hf O O O O Hf Hf O O Hf Hf O O Hf O O Hf O O O Hf Hf O O O Hf O Hf O Hf O Ba O O O La La Ba O O O O Ba Ba O O Ba Ba", "tags": "11101010110010101110000110000110000010011010110111100110111000100001110011112122211211121222111221212222121122212221211121121112211112211221222211111111111111111", "positions_angstrom": [[4.129, 9.09, 14.384], [0.12, 0.83, 10.59], [2.625, 8.774, 11.771], [9.895, 1.526, 6.401], [6.068, 2.972, 12.452], [2.95, 8.216, 5.678], [5.667, 8.732, 14.726], [3.954, 6.67, 9.103], [8.582, 2.65, 12.511], [0.379, 0.432, 12.166], [7.539, 0.433, 5.632], [5.524, 9.154, 5.603], [1.689, 7.416, 11.941], [8.316, 4.594, 8.044], [7.057, 7.941, 10.316], [4.426, 3.384, 8.926], [3.402, 2.834, 12.78], [7.156, 4.902, 9.121], [1.273, 4.274, 13.197], [0.412, 2.685, 6.943], [1.203, 8.597, 7.59], [1.874, 0.763, 8.568], [1.94, 2.366, 6.527], [7.193, 6.54, 9.463], [8.526, 6.538, 12.584], [10.326, 4.081, 6.378], [7.068, 9.426, 6.074], [8.041, 10.284, 8.673], [0.317, 2.795, 8.572], [5.516, 8.386, 10.254], [1.781, 2.993, 12.396], [9.375, 7.399, 7.624], [2.1, 6.208, 7.173], [9.219, 7.242, 6.006], [4.06, 9.236, 6.333], [2.875, 1.327, 7.378], [0.935, 1.725, 13.031], [3.12, 4.274, 8.598], [8.546, 5.795, 5.681], [7.501, 3.668, 11.977], [3.039, 8.909, 10.223], [1.636, 7.568, 6.4], [7.598, 7.658, 11.818], [5.764, 4.244, 8.573], [7.522, 4.021, 10.411], [4.617, 3.484, 11.855], [8.265, 1.59, 6.509], [4.212, 8.237, 9.331], [0.613, 6.847, 10.809], [4.551, 5.055, 11.835], [7.735, 9.498, 10.087], [0.289, 7.352, 5.473], [3.415, 0.221, 6.334], [9.86, 6.243, 11.64], [3.89, 8.69, 12.771], [9.588, 9.929, 8.337], [7.684, 5.135, 12.708], [4.537, 2.774, 10.402], [2.981, 8.118, 15.079], [7.849, 1.303, 8.088], [10.303, 8.498, 8.387], [2.657, 5.803, 8.647], [1.452, 5.932, 9.769], [7.112, 9.356, 7.706], [8.732, 4.411, 6.5], [4.313, 8.902, 7.884], [8.168, 8.371, 5.472], [1.037, 1.784, 9.627], [1.728, 2.767, 10.756], [0.005, 8.078, 9.938], [4.19, 2.051, 8.024], [7.878, 3.098, 6.007], [4.199, 10.158, 19.297], [2.679, 6.308, 18.526], [0.85, 5.663, 20.874], [5.733, 8.823, 19.91], [0.806, 4.246, 24.527], [5.954, 0.715, 18.736], [4.308, 4.246, 24.527], [0.807, 9.495, 24.528], [9.559, 1.836, 22.518], [2.816, 8.843, 19.843], [4.531, 9.091, 17.464], [7.807, 9.494, 24.527], [8.971, 0.84, 16.672], [6.103, 2.235, 20.126], [6.129, 6.861, 20.3], [4.309, 9.494, 24.527], [2.375, 6.931, 20.348], [6.058, 9.812, 22.708], [6.056, 1.838, 22.518], [9.559, 9.811, 22.707], [4.438, 0.945, 20.815], [10.425, 2.94, 19.419], [3.22, 7.646, 17.14], [2.557, 8.344, 24.098], [4.304, 7.054, 24.465], [4.451, 2.905, 16.463], [9.558, 3.095, 24.1], [0.456, 8.073, 19.971], [4.308, 5.679, 22.997], [7.81, 4.245, 24.528], [7.81, 7.053, 24.468], [4.309, 1.804, 24.474], [9.552, 6.634, 20.25], [2.557, 4.563, 22.709], [6.053, 6.131, 18.486], [8.12, 7.959, 19.639], [9.558, 4.559, 22.705], [6.058, 3.094, 24.101], [9.558, 8.343, 24.099], [7.784, 0.451, 20.809], [0.808, 7.053, 24.471], [4.309, 0.432, 23.002], [2.552, 7.09, 22.514], [4.264, 6.158, 20.86], [0.808, 1.804, 24.473], [4.454, 6.17, 16.347], [8.803, 3.768, 18.499], [7.478, 9.733, 19.196], [2.56, 1.842, 22.519], [9.521, 0.203, 18.751], [9.572, 1.518, 20.459], [2.558, 3.096, 24.102], [8.014, 2.97, 20.27], [0.776, 0.506, 20.809], [1.047, 9.738, 18.979], [6.059, 4.562, 22.709], [6.059, 7.087, 22.516], [5.493, 4.344, 17.431], [7.763, 5.79, 20.925], [2.555, 0.605, 18.47], [4.884, 3.565, 19.418], [7.809, 0.429, 23.0], [0.807, 5.681, 22.998], [9.364, 5.629, 18.554], [6.957, 2.994, 17.978], [7.808, 1.803, 24.47], [0.809, 0.432, 23.001], [8.885, 6.934, 14.089], [7.81, 5.678, 22.998], [9.561, 7.087, 22.516], [6.058, 8.344, 24.097], [2.559, 9.815, 22.71], [7.322, 0.322, 12.804], [7.624, 1.256, 15.261], [9.702, 10.142, 12.854], [1.718, 9.986, 12.255], [6.662, 7.219, 16.347], [5.633, 0.857, 16.308], [2.114, 1.711, 15.797], [0.031, 0.238, 15.821], [3.881, 0.144, 14.759], [6.979, 5.011, 16.177], [7.61, 9.742, 17.169], [2.442, 2.986, 20.183], [0.325, 8.56, 14.706], [9.56, 2.767, 16.899], [1.424, 8.652, 17.331], [9.15, 4.013, 14.678], [3.4, 5.715, 13.853]]}, "structure_after_r2SCAN": {"cell_angstrom": [10.5, 10.5, 30.0], "elements": "Si O Si O O O O O O Si O O O O Si Si O Si O Si O O O O Si O Si Si O O Si O O Si Si Si O O O Si O Si O O O Si Si Si Si O O O O O O O O O O O Si Si O O Si O O Si O O O O Hf O O O O O O O O O O O Hf Hf Hf O Hf O O O O O Hf Hf O O Hf O Hf O O O Hf O O O O Hf Hf O O Hf O O O O Hf Hf O O Hf Hf O O Hf O O Hf O O O Hf Hf O O O Hf O Hf O Hf O Ba O O O La La Ba O O O O Ba Ba O O Ba Ba", "tags": "11101010110010101110000110000110000010011010110111100110111000100001110011112122211211121222111221212222121122212221211121121112211112211221222211111111111111111", "positions_angstrom": [[4.425, 9.091, 14.264], [0.17, 0.826, 10.61], [2.726, 8.845, 11.745], [9.895, 1.526, 6.401], [6.118, 2.97, 12.45], [2.95, 8.216, 5.678], [6.003, 8.76, 14.432], [3.954, 6.67, 9.103], [8.624, 2.543, 12.373], [0.495, 0.438, 12.183], [7.539, 0.433, 5.632], [5.524, 9.154, 5.603], [1.743, 7.518, 11.934], [8.316, 4.594, 8.044], [7.076, 7.91, 10.295], [4.426, 3.384, 8.926], [3.449, 2.854, 12.754], [7.154, 4.898, 9.116], [1.356, 4.346, 13.124], [0.412, 2.685, 6.943], [1.203, 8.597, 7.59], [1.874, 0.763, 8.568], [1.94, 2.366, 6.527], [7.191, 6.534, 9.412], [8.586, 6.508, 12.586], [10.326, 4.081, 6.378], [7.068, 9.426, 6.074], [8.041, 10.284, 8.673], [0.317, 2.795, 8.572], [5.545, 8.373, 10.233], [1.83, 3.034, 12.359], [9.375, 7.399, 7.624], [2.1, 6.208, 7.173], [9.219, 7.242, 6.006], [4.06, 9.236, 6.333], [2.875, 1.327, 7.378], [0.962, 1.79, 13.016], [3.12, 4.274, 8.598], [8.546, 5.795, 5.681], [7.556, 3.622, 11.947], [3.066, 8.939, 10.178], [1.636, 7.568, 6.4], [7.637, 7.588, 11.776], [5.764, 4.244, 8.573], [7.531, 4.023, 10.396], [4.682, 3.464, 11.826], [8.265, 1.59, 6.509], [4.233, 8.23, 9.323], [0.668, 6.897, 10.826], [4.626, 5.037, 11.74], [7.753, 9.478, 10.078], [0.289, 7.352, 5.473], [3.415, 0.221, 6.334], [9.95, 6.27, 11.683], [4.03, 8.706, 12.674], [9.588, 9.929, 8.337], [7.827, 5.066, 12.7], [4.576, 2.737, 10.385], [3.346, 8.118, 15.029], [7.849, 1.303, 8.088], [10.303, 8.498, 8.387], [2.657, 5.803, 8.647], [1.48, 5.955, 9.788], [7.112, 9.356, 7.706], [8.732, 4.411, 6.5], [4.313, 8.902, 7.884], [8.168, 8.371, 5.472], [1.05, 1.787, 9.631], [1.774, 2.781, 10.725], [0.017, 8.089, 9.934], [4.19, 2.051, 8.024], [7.878, 3.098, 6.007], [4.805, 9.855, 19.073], [3.167, 5.948, 18.312], [1.449, 5.327, 20.699], [6.324, 8.511, 19.682], [1.411, 3.906, 24.351], [6.568, 0.467, 18.582], [4.912, 3.906, 24.351], [1.412, 9.155, 24.352], [10.164, 1.497, 22.342], [3.469, 8.39, 19.34], [5.106, 8.934, 17.205], [8.412, 9.154, 24.351], [9.509, 0.609, 16.504], [6.69, 1.834, 20.145], [6.741, 6.549, 20.106], [4.913, 9.155, 24.352], [2.979, 6.565, 20.144], [6.663, 9.472, 22.532], [6.661, 1.499, 22.342], [10.163, 9.472, 22.531], [5.019, 0.555, 20.673], [11.07, 2.631, 19.309], [3.659, 7.505, 17.081], [3.162, 8.004, 23.922], [4.909, 6.715, 24.289], [4.942, 2.713, 16.421], [10.163, 2.755, 23.924], [1.109, 7.791, 19.923], [4.913, 5.34, 22.821], [8.414, 3.906, 24.352], [8.415, 6.713, 24.292], [4.914, 1.465, 24.299], [10.167, 6.353, 20.102], [3.162, 4.224, 22.533], [6.59, 5.887, 18.276], [8.739, 7.677, 19.508], [10.163, 4.219, 22.529], [6.663, 2.755, 23.925], [10.163, 8.004, 23.923], [8.375, 0.11, 20.649], [1.412, 6.713, 24.296], [4.914, 0.093, 22.826], [3.157, 6.75, 22.338], [4.874, 5.828, 20.67], [1.413, 1.464, 24.298], [4.825, 6.167, 16.104], [9.485, 3.473, 18.344], [8.074, 9.422, 18.992], [3.164, 1.502, 22.344], [10.105, -0.078, 18.57], [10.168, 1.196, 20.289], [3.162, 2.757, 23.926], [8.593, 2.59, 19.998], [1.362, 0.166, 20.648], [1.595, 9.443, 18.845], [6.664, 4.222, 22.534], [6.663, 6.748, 22.34], [6.15, 4.115, 17.248], [8.376, 5.463, 20.734], [3.114, 0.311, 18.35], [5.617, 3.195, 19.335], [8.414, 0.09, 22.824], [1.412, 5.342, 22.822], [10.014, 5.335, 18.398], [7.688, 2.873, 17.523], [8.413, 1.463, 24.294], [1.414, 0.092, 22.825], [8.874, 7.002, 14.076], [8.415, 5.339, 22.822], [10.166, 6.748, 22.34], [6.662, 8.005, 23.922], [3.164, 9.476, 22.535], [7.505, 0.133, 12.736], [8.146, 1.099, 15.136], [9.894, 10.032, 12.85], [1.919, 10.124, 12.227], [6.993, 7.141, 15.992], [6.107, 0.705, 16.17], [2.501, 1.693, 15.722], [0.54, 0.034, 15.606], [4.253, 0.148, 14.654], [7.279, 4.902, 15.792], [8.212, 9.448, 16.967], [3.095, 2.668, 20.002], [0.612, 8.307, 14.664], [10.276, 2.485, 16.741], [1.765, 8.356, 17.186], [9.315, 3.689, 14.589], [3.566, 5.733, 13.795]]}, "run_times": ["melt and quench of 2 cells with the learned potential PET-MAD, 64 runs (161 atoms): 2,527 to 5,559 s each on 4 vCPUs (AMD EPYC, Intel Xeon).", "r²SCAN relaxation, 128 runs (161 atoms): 138 to 1,475 s each on 16 vCPUs (AMD EPYC, Intel Xeon).", "HSE06 single point, 4 runs (161 atoms): 414 to 770 s each on 16 vCPUs (AMD EPYC, Intel Xeon)."]}